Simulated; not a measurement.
{"formula": "Rh2O3", "space_group": "R-3c", "property": "relaxed structure and ground state", "method": {"name": "rVV10", "program": "VASP 6.6.1", "in_general": "The crystal is relaxed with density functional theory in VASP, a plane-wave PAW code, using rVV10, a nonlocal van der Waals functional, with spin. DFT starts from a learned potential's guess (PET-MAD or PET-OMat) where that lies near the starting structure, and from the starting structure too where the guess goes far. A few collinear magnetic orders are tried wherever a moment survives, and the relaxation keeps the starting symmetry unless such an order lowers it. All this is at 0 K, for perfectly ordered crystals, without zero-point energy, spin–orbit coupling or a Hubbard U. VASP gives the energies, forces and stresses, and our own optimiser moves the atoms and the cell, with the stress corrected for the finite cutoff."}, "values": {"volume_Å3_per_atom": 11.1, "density_g_per_cm3": 7.59, "formation_energy_eV_per_atom": -0.882, "band_gap_eV": 0.55, "least_direct_gap_eV": 0.84, "magnetic_order": "none"}, "structure": {"cell": {"a": 5.233, "c": 14.042}, "sites": [["Rh", "12c", 0, 0, 0.15], ["O", "18e", 0.2996, 0, 0.25]], "relaxed_in": "rVV10", "starting_structure": "a calculated one from the Materials Project", "before_relaxation": {"space_group": "R-3c", "cell": {"a": 5.143, "c": 13.887}, "sites": [["Rh", "12c", 0, 0, 0.1508], ["O", "18e", 0.2999, 0, 0.25]]}}, "notes_on_the_results": {"notes": ["Relaxed Rh₂O₃: space group R-3c, 10 atoms in the primitive cell, 11.10 Å³ per atom, 7.59 g/cm³", "Neighbours: Rh has 6 O (3 at 2.06 and 3 at 2.11 Å) [RhO₆ octahedron, angles 80 to 101°]. O has 4 Rh (2 at 2.06 and 2 at 2.11 Å). The shortest Rh–Rh distance is 2.81 Å.", "Formation energy: −0.882 eV per atom, from fcc Rh (space group Fm-3m) and O₂ molecules.", "Magnetism: no moments survive from a start with parallel spins.", "Band gap (rVV10): 0.55 eV, indirect, from Γ to the zone-boundary point k = (0, 0.5, 1). The least direct gap is 0.84 eV, at the zone-boundary point k = (0, 0.5, 1). Here k is in the reciprocal axes of the conventional cell."]}, "run_times": {"this_calculation": ["VASP, rVV10 single point, 2 runs (10 atoms): 58 s (50 k-points, spin-polarised, light settings) and 58 s (6×6×6 k-mesh) on 16 vCPUs.", "The learned potential PET-OMat, finite-difference Hessian to precondition DFT's relaxation (10 atoms): 7 s on 4 vCPUs (Intel Xeon).", "VASP, rVV10 relaxation (10 atoms, 108 k-points, 4 steps): 1.9 min on 16 vCPUs (Intel Xeon).", "VASP, rVV10 single point with band energies (10 atoms, 6×6×6 k-mesh, bands at 157 k-points): 1.8 min on 16 vCPUs (AMD EPYC).", "Together these used 90 vCPU-minutes."]}}